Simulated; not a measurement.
{"formula": "Ba6Bi2AsS", "space_group": "P2_1/c", "property": "electric field gradients and quadrupole couplings", "method": {"name": "r²SCAN+rVV10", "program": "dft", "known_error": "In our tests on 74 crystals, none a known magnet or with a U, 83 quadrupole couplings lay typically 10% from the measured ones, but small ones can be far off, and in four salts with nearly degenerate d orbitals Fe's Mössbauer splittings were mostly 1.6 to 3 times too large."}, "notes": ["The gradients are for atoms at rest. Vzz is the tensor's principal value of largest size. A coupling is the size of eQVzz/h, for the isotope's tabulated quadrupole moment Q (Stone, IAEA, INDC(NDS)-0833, 2021, and for Bi arXiv:2503.19488). A site's number counts its element's sites in the structure's order. The gradients are calculated with harder PAW data than usual, which can change the gradients at elements other than Bi by about a tenth.", "Spin–orbit coupling is left out, which can move the gradients at and beside Bi. In our tests it moved some heavy elements' by next to nothing, and Bi's in Bi₂Se₃ by over half.", "At Ba1, Ba2, Ba3, As and S, a coarser mesh of k-points may change the gradient by up to a quarter, or by 0.04 × 10²¹ V/m² where it is small.", "The gradients are those of the magnetic state, whose order, uneven filling of the orbitals or slight distortion can give a site a gradient or an asymmetry that the structure's symmetry forbids. Where it makes a site's atoms differ, the largest is given. An NQR line leaves out the hyperfine field of that order, which would split it."], "caution": "Some of these results are doubtful; see the notes after them.", "values": {"sites": {"Ba1": {"Vzz_1e21_V_per_m2": 11.9, "asymmetry": 0.68, "isotope": "137Ba", "quadrupole_coupling_size_MHz": 67.8, "highest_NQR_line_MHz": 36.4}, "Ba2": {"Vzz_1e21_V_per_m2": -14.3, "asymmetry": 0.2, "isotope": "137Ba", "quadrupole_coupling_size_MHz": 81.8, "highest_NQR_line_MHz": 41.2}, "Ba3": {"Vzz_1e21_V_per_m2": -11.3, "asymmetry": 0.15, "isotope": "137Ba", "quadrupole_coupling_size_MHz": 64.5, "highest_NQR_line_MHz": 32.3}, "Bi": {"Vzz_1e21_V_per_m2": -12.8, "asymmetry": 0.6, "Vzz_axis": "at 15° to its shortest bond (to Ba)", "isotope": "209Bi", "quadrupole_coupling_size_MHz": 130, "highest_NQR_line_MHz": 21.1}, "As": {"Vzz_1e21_V_per_m2": 3.58, "asymmetry": 0.98, "isotope": "75As", "quadrupole_coupling_size_MHz": 26.9, "highest_NQR_line_MHz": 15.5}, "S": {"Vzz_1e21_V_per_m2": -1.44, "asymmetry": 0.93, "isotope": "33S", "quadrupole_coupling_size_MHz": 2.41, "highest_NQR_line_MHz": 1.37}}}, "structure": {"cell": {"a": 7.928, "b": 9.132, "c": 14.182, "beta": 123.72}, "sites": [["Ba", "4e", 0.1273, 0.0446, 0.2522], ["Ba", "4e", 0.2386, 0.6906, 0.0607], ["Ba", "4e", 0.3895, 0.1896, 0.0631], ["Bi", "4e", 0.2949, 0.0968, 0.7483], ["As", "2a", 0, 0, 0], ["S", "2d", 0.5, 0, 0.5]], "relaxed_in": "r²SCAN+rVV10", "starting_structure": "a calculated one from the Alexandria database"}, "ground_state": {"method": "r²SCAN+rVV10", "program": "dft", "energy_above_hull_meV_per_atom": 74, "magnetic_order": "ferromagnetic", "kind_of_order_is_decided_in_this_method": false}, "notes_on_the_results": {"notes": ["By Löwdin's projections, Bi's p orbital along the axis of Vzz holds 1.32 electrons, and the two across it 1.31 each on average. These counts move charge from anions to cations, so they compare only between sites with like neighbours, and to about 0.03 electron. In our tests an imbalance of under 0.2 electron followed the gradient poorly.", "Where the asymmetry is near 1, Vzz's sign and axis say little.", "The remaining notes are on the crystal's structure and ground state.", "The magnetic order is undecided, since a rougher run with opposed spins, which are slight within the atomic spheres, ended near or below parallel spins and wasn't followed up. DFT often gives a metal weak moments that the real one lacks, so this one's may not be real."]}, "run_times": {"this_property": ["r²SCAN+rVV10 single point with electric field gradients (20 atoms, 240 k-points, spin-polarised, 800 eV cutoff): 4.1 min on 32 vCPUs (AMD EPYC).", "r²SCAN+rVV10 single point with electric field gradients (20 atoms, 120 k-points, spin-polarised, 800 eV cutoff): 11 min on 16 vCPUs (Intel Xeon).", "r²SCAN+rVV10 single point (20 atoms, 120 k-points, spin-polarised): 10 min on 16 vCPUs (Intel Xeon).", "Together these used 7.8 vCPU-hours."]}}